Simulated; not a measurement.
{"formula": "Cs3Na2SnP3", "space_group": "Cmce", "property": "large polarons", "method": {"name": "r²SCAN+rVV10, by Fröhlich's model and Feynman's solution of it, from the band masses, the Born charges and the vibrations at Γ, with the response to a field in r²SCAN", "program": "dft", "known_error": "In our tests on six simple semiconductors and halides, the electrons' coupling lay within 20% of the value that follows from measurements in five (listed by Devreese, arXiv:cond-mat/0004497) and was half of it in CuCl (whose measured phonon we took from memory), and holes, edges of d or f bands and compounds of Pb, Bi or Po weren't tested."}, "notes": ["Spin–orbit coupling is left out. Where an edge is made of the levels of Sn, other than s levels, it can change that carrier's mass severalfold, and the other values change with the mass.", "Masses are in electron masses, at the polar phonons' energy from each band edge, and α is the Fröhlich coupling. The model leaves out short-range forces, which can trap a carrier whatever its α.", "Here k is in the reciprocal vectors of the cell that is given.", "The remaining notes are on the crystal's structure and ground state.", "The gap in r²SCAN+rVV10 is typically 20 to 30% too narrow, by our tests."], "structure": {"cell": {"a": 20.296, "b": 6.809, "c": 16.146}, "sites": [["Cs", "8f", 0, 0.2245, 0.1823], ["Cs", "16g", 0.1674, 0.2228, 0.8239], ["Na", "8d", 0.0805, 0, 0], ["Na", "8d", 0.2451, 0, 0], ["Sn", "8d", 0.4121, 0, 0], ["P", "8f", 0, 0.2015, 0.4164], ["P", "16g", 0.1577, 0.2192, 0.5924]], "relaxed_in": "r²SCAN+rVV10", "starting_structure": "a calculated one from the Materials Project"}, "values": {"electron_frohlich_coupling": 1.67, "electron_polaron_binding_meV": 39, "electron_polaron_mass_m_e": 1.0, "hole_frohlich_coupling": null, "hole_polaron_binding_meV": null, "hole_polaron_mass_m_e": null, "mean_longitudinal_polar_phonon_meV": 23}, "ground_state": {"method": "r²SCAN+rVV10", "program": "dft", "energy_above_hull_meV_per_atom": 0, "magnetic_order": "none"}, "notes_on_the_results": {"notes": ["ε∞ is 5.82 and ε₀ is 10.7, and 1/ε∞ − 1/ε₀, as a mean over directions, is 0.0780. The longitudinal polar modes that screen most lie between 9 and 38 meV. One mean stands for them only roughly.", "Electrons, at Γ: the conductivity mass is 0.74, and α uses ⟨√m⟩² = 0.70. Summed over the polar modes, α is 1.67, and with a mean phonon of 23 meV the length √(ħ/2mω) is 15.5 Å. The polaron is bound by 38.7 meV, and its mass is 1.0.", "Holes, at the zone-boundary point k = (1, 0, 0): by our interpolation, one of their bands is flat, or curves the other way, in some direction, so no mass is given, and the model isn't applied.", "Each band within 0.12 eV of an edge is calculated out to 0.4 Å⁻¹ from it, and interpolated smoothly between the calculated directions. The conductivity mass is from the carriers' mean squared speed in those bands, by Boltzmann's weights. Their kT is set to two fifths of the phonons' energy, so that a parabolic band's current would be carried at that energy.", "For the coupling and the range of masses, a band is taken as a parabola in each direction, which understates α and the polaron's mass where it flattens further out. Where it doesn't reach the phonons' energy, the parabola is fitted where it comes nearest to that, and is rough. In the coupling, a split-off band counts by its Boltzmann factor at 300 K, or is left out if it's over 0.04 eV away and flat in some direction. A polaron's mass is the conductivity mass times the factor that Feynman's whole solution gives for the ellipsoid that best fits its band."]}, "run_times": {"this_property": ["r²SCAN+rVV10 finite-difference Γ-point phonons with their ground state (36 atoms, 16 k-points): 5.5 min on 16 vCPUs (Intel Xeon).", "r²SCAN DFPT permittivity and Born charges with their ground state (36 atoms, 16 k-points, further k-points of its own for the field's response): 2.4 min on 16 vCPUs (Intel Xeon).", "r²SCAN+rVV10 single point with band energies, 4 runs (36 atoms, 12 k-points): from 6 s (bands at 4 k-points) to 83 s (bands at 56 k-points) on 16 vCPUs, summing to 2.4 min.", "Together these used 2.8 vCPU-hours."]}}